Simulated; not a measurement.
{"formula": "PtP2S6", "space_group": "C2", "property": "Seebeck coefficient against doping and temperature", "of": {"carriers": "holes"}, "method": {"name": "Boltzmann equation at a constant relaxation time, on HSE06's bands with spin–orbit coupling, as our own script fitted them to its levels and r²SCAN's", "program": "The DFT code and BoltzTraP2 26.3.1", "known_error": "In our only tests with gaps over 1 eV in r²SCAN, on three oxides and TiCoSb, whose gaps reach 2.2 eV, it fell short of all 14 measured coefficients, typically by a third."}, "notes": ["BoltzTraP2 interpolated the bands from 389 k-points that symmetry leaves distinct, and misses further points near the edges by about 1 meV.", "Each mass is that of one parabolic band with as many holes and the same conductivity or Seebeck coefficient.", "The values without an axis are for grains of all orientations side by side. In so low a symmetry the axes are the conductivity's principal ones, which are found anew at each doping and temperature.", "While one sign of carrier conducts, the coefficient depends on how the relaxation time changes with energy, and not on its length. The second set of values has scattering in proportion to the density of states, which in doped crystals missed measurements by more, nearly always falling short, and sometimes had the wrong sign.", "Doping only moves the Fermi level in the static crystal's bands, which is crude at 10²¹ per cm³. Phonon drag and polarons are left out, and whether the crystal can be so doped or so heated isn't calculated.", "The remaining notes are on the crystal's structure and ground state.", "The gap in r²SCAN+rVV10 is typically 20 to 30% too narrow, by our tests."], "caution": "Some of these results are doubtful; see the notes after them.", "structure": {"cell": {"a": 5.784, "b": 10.016, "c": 6.705, "beta": 106.22}, "sites": [["Pt", "2a", 0, 0, 0], ["P", "4c", 0.0548, 0.6667, 0.1679], ["S", "4c", 0.2378, 0.8411, 0.2447], ["S", "4c", 0.2372, 0.1596, 0.2427], ["S", "4c", 0.2398, -0.0002, 0.7568]], "relaxed_in": "r²SCAN+rVV10", "starting_structure": "a calculated one from the Alexandria database"}, "values": {"net_doping_per_cm3": [1e+18, 1e+19, 1e+20, 1e+21], "seebeck_coefficient_microvolt_per_K": {"300 K": [542, 346, 173, 73], "600 K": [677, 480, 289, 135], "900 K": [755, 557, 361, 183]}, "seebeck_coefficient_with_scattering_by_density_of_states_microvolt_per_K": {"300 K": [464, 269, 94, -14], "600 K": [574, 376, 184, 28], "900 K": [650, 452, 257, 81]}, "seebeck_coefficient_by_axis_microvolt_per_K": {"best conducting": {"300 K": [544, 349, 177, 81], "600 K": [682, 485, 294, 136], "900 K": [754, 556, 360, 178]}, "second": {"300 K": [537, 342, 170, 68], "600 K": [671, 474, 284, 128], "900 K": [747, 549, 353, 174]}, "third": {"300 K": [546, 349, 171, 60], "600 K": [677, 480, 290, 148], "900 K": [776, 578, 383, 215]}}, "conductivity_over_relaxation_time_1e18_per_ohm_m_s": {"300 K": [0.023, 0.23, 2.1, 14], "600 K": [0.016, 0.16, 1.5, 11], "900 K": [0.01, 0.1, 1.0, 8.2]}, "conductivity_over_relaxation_time_by_axis_1e18_per_ohm_m_s": {"best conducting": {"300 K": [0.03, 0.3, 2.9, 21], "600 K": [0.021, 0.21, 2.0, 15], "900 K": [0.014, 0.14, 1.4, 12]}, "second": {"300 K": [0.027, 0.27, 2.5, 16], "600 K": [0.018, 0.18, 1.7, 12], "900 K": [0.011, 0.11, 1.1, 8.9]}, "third": {"300 K": [0.011, 0.11, 1.1, 6.0], "600 K": [0.0075, 0.075, 0.71, 4.9], "900 K": [0.0052, 0.052, 0.5, 4.2]}}, "undoped_seebeck_coefficient_microvolt_per_K": {"900 K": -116}, "undoped_seebeck_coefficient_with_scattering_by_density_of_states_microvolt_per_K": {"900 K": 129}, "undoped_seebeck_coefficient_by_axis_microvolt_per_K": {"best conducting": {"900 K": 80}, "second": {"900 K": -82}, "third": {"900 K": -482}}, "undoped_conductivity_over_relaxation_time_1e18_per_ohm_m_s": {"900 K": 8.8e-05}, "undoped_conductivity_over_relaxation_time_by_axis_1e18_per_ohm_m_s": {"best conducting": {"900 K": 0.0001}, "second": {"900 K": 9.5e-05}, "third": {"900 K": 6.5e-05}}, "undoped_carriers_of_each_sign_per_cm3": {"900 K": 3900000000000000.0}, "fermi_level_below_the_valence_band_top_eV": {"300 K": [-0.1, -0.03, 0.04, 0.16], "600 K": [-0.27, -0.15, -0.03, 0.12], "900 K": [-0.49, -0.31, -0.13, 0.07]}, "conductivity_mass_in_electron_masses": {"300 K": [1.2, 1.2, 1.3, 2.0], "600 K": [1.8, 1.8, 1.9, 2.6], "900 K": [2.7, 2.7, 2.8, 3.4]}, "seebeck_mass_in_electron_masses": {"300 K": [1.5, 1.5, 1.6, 2.5], "600 K": [2.1, 2.1, 2.2, 2.6], "900 K": [2.5, 2.5, 2.6, 2.8]}, "highest_power_factor_over_relaxation_time_1e10_W_per_m_K2_s": {"300 K": 8.4, "600 K": 20, "900 K": 28}, "doping_at_that_power_factor_per_cm3": {"300 K": 5e+20, "600 K": 7e+20, "900 K": 1e+21}, "seebeck_coefficient_at_that_power_factor_microvolt_per_K": {"300 K": 97, "600 K": 152, "900 K": 183}, "with_a_coefficient_of_at_least_100_microvolt_per_K": {"highest_power_factor_over_relaxation_time_1e10_W_per_m_K2_s": {"300 K": 8.3}, "doping_at_that_power_factor_per_cm3": {"300 K": 5e+20}, "seebeck_coefficient_at_that_power_factor_microvolt_per_K": {"300 K": 101}}, "gap_of_these_bands_eV": 1.85}, "ground_state": {"method": "r²SCAN+rVV10", "program": "dft", "energy_above_hull_meV_per_atom": 8, "magnetic_order": "none"}, "notes_on_the_results": {"notes": ["The bands are r²SCAN's, corrected by a fit to HSE06's own levels at 56 k-points. Near the edges the fit misses a point that is left out of it by about 6 meV, on average.", "The bands have a gap of 1.85 eV, against a gap of 1.22 eV in r²SCAN with spin–orbit coupling.", "Within 0.3 eV of their top, the valence bands have maxima at a point near k = (0.33, 1, −0.15) (2 valleys, in one spin–orbit branch), at a point near k = (0.32, 0.99, 0.03) (2 valleys, in one spin–orbit branch, 0.10 eV lower) and at Γ (one valley, in one spin–orbit branch, 0.27 eV lower). Here k is in the reciprocal axes of the conventional cell. Valleys with a barrier of under 15 meV between them count as one. Where the coupling parts the spins, a valley that is named for a point may lie beside it.", "The undoped values hang on the gap, and the coefficient above all on the assumption that electrons and holes have the same relaxation time. At 900 K the two sets disagree even in its sign, so the bands alone don't settle it. At 900 K they hold only for a perfect crystal, since a real one's defects can outnumber so few carriers. At 900 K the coefficient can be tens of μV/K off, since the sums count no state over 18 kT from the Fermi level. At 300 and 600 K the gap is too wide for the sums to give them.", "The highest power factor is sought among the dopings of 10¹⁷ to 10²¹ per cm³ that give the coefficient the carriers' own sign, and leave the Fermi level within 0.5 eV of the gap. At 900 K it is still rising at one of those limits. At 300 K its coefficient is under 100 μV/K in size, so the carriers' own conduction of heat would leave a poor thermoelectric."]}, "run_times": {"this_property": ["r²SCAN single point, 2 runs (9 atoms): 7 s (48 k-points) and 19 s (192 k-points) on 4 vCPUs (AMD EPYC).", "r²SCAN single point with band energies, 3 runs (9 atoms, 48 k-points): from 9 s (bands at 10 k-points) to 23 s (bands at 120 k-points) on 4 vCPUs (AMD EPYC), summing to 44 s.", "r²SCAN+SOC single point with band energies, 7 runs (9 atoms, 48 k-points): from 7 s (bands at 10 k-points) to 32 s (bands at 148 k-points) on 16 vCPUs, summing to 2.1 min.", "Gaussian-process model of a hybrid's correction to the bands, 3 runs: 3 to 4 s each on 4 vCPUs (AMD EPYC), summing to 11 s.", "HSE06+SOC single point with band energies, 2 runs (9 atoms, 36 k-points, light settings): 72 s (bands at 18 k-points) and 2.1 min (bands at 23 k-points) on 16 vCPUs (AMD EPYC).", "BoltzTraP2, band interpolation and Boltzmann transport (9 atoms, 14 bands, 389 irreducible k-points): 11 s on 4 vCPUs (AMD EPYC).", "BoltzTraP2, band interpolation and search for valleys (9 atoms, 14 bands, 389 irreducible k-points): 5 s on 4 vCPUs (AMD EPYC).", "Together these used 93 vCPU-minutes."]}}